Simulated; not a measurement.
{"formula": "Na3Sb", "space_group": "P6_3/mmc", "property": "relaxed structure and ground state", "method": {"name": "LAK", "program": "VASP 6.6.1", "in_general": "The crystal is relaxed with density functional theory in VASP, a plane-wave PAW code, using LAK, a meta-GGA functional, with spin. DFT starts from a learned potential's guess (PET-MAD or PET-OMat) where that lies near the starting structure, and from the starting structure too where the guess goes far. A few collinear magnetic orders are tried wherever a moment survives, and the relaxation keeps the starting symmetry unless such an order lowers it. All this is at 0 K, for perfectly ordered crystals, without zero-point energy, spin–orbit coupling, a Hubbard U or long-range dispersion forces. VASP gives the energies, forces and stresses, and our own optimiser moves the atoms and the cell, with the stress corrected for the finite cutoff."}, "structure": {"cell": {"a": 5.341, "c": 9.474}, "sites": [["Na", "2b", 0, 0, 0.25], ["Na", "4f", "1/3", "2/3", 0.5836], ["Sb", "2c", "1/3", "2/3", 0.25]], "relaxed_in": "LAK", "starting_structure": "a measured one from the Crystallography Open Database", "before_relaxation": {"space_group": "P6_3/mmc", "cell": {"a": 5.355, "c": 9.496}, "sites": [["Na", "2b", 0, 0, 0.25], ["Na", "4f", "1/3", "2/3", 0.583], ["Sb", "2c", "1/3", "2/3", 0.25]]}}, "values": {"volume_Å3_per_atom": 29.25, "density_g_per_cm3": 2.71, "formation_energy_eV_per_atom": -0.506, "band_gap_eV": 1.23, "least_direct_gap_eV": 1.23, "magnetic_order": "none"}, "measured": ["Measured at an unlisted temperature: a = 5.355 Å and c = 9.496 Å (Zeitschrift für Physikalische Chemie, Abteilung B: Chemie der Elementarprozesse, Aufbau der Materie 37, 323, 1937; COD 1010292). Cells that old were often given in kX units, and so may be 0.2% too short. The relaxed volume is 0.8% smaller. In the measured cell, the relaxed fractional coordinates put every atom within 0.01 Å of its measured place."], "notes_on_the_results": {"notes": ["Relaxed Na₃Sb: space group P6_3/mmc, 8 atoms in the primitive cell, 29.25 Å³ per atom, 2.71 g/cm³", "Neighbours: Na1 has 3 Sb at 3.08 Å and 6 Na at 3.46 Å. Na2 has 7 Na (1 at 3.15, 3 at 3.46 and 3 at 3.47 Å) and 4 Sb (1 at 3.16 and 3 at 3.46 Å). Sb has 11 Na (3 at 3.08, 2 at 3.16 and 6 at 3.46 Å).", "Formation energy: −0.506 eV per atom, from bcc Na (space group Im-3m) and rhombohedral Sb (space group R-3m).", "Magnetism: no moments survive from a start with parallel spins.", "Band gap (LAK): 1.23 eV, direct, at Γ."]}, "run_times": {"this_calculation": ["VASP, LAK single point, 2 runs (8 atoms): 2.6 min (32 k-points, spin-polarised, light settings) and 3.1 min (144 k-points) on 4 vCPUs (Intel Xeon).", "The learned potential PET-OMat, finite-difference Hessian to precondition DFT's relaxation (8 atoms): 7 s on 4 vCPUs (Intel Xeon).", "VASP, LAK relaxation (8 atoms, 32 k-points, 3 steps): 3.7 min on 16 vCPUs (Intel Xeon).", "VASP, LAK single point with band energies (8 atoms, 75 k-points, bands at 51 k-points): 4.9 min on 4 vCPUs (Intel Xeon).", "Together these used 1.7 vCPU-hours."]}}